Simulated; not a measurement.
{"formula": "KEuGeS4", "space_group": "P2_1", "property": "the electronic and static permittivities, Born charges and optical vibrations at Γ", "method": {"name": "the dielectric response, starting from the crystal as relaxed in HSEsol", "program": "our DFT code", "run_in": "HSEsol", "as_run": ["Our DFT code calculated the response to a field and the vibrations at Γ by perturbation theory in HSEsol, for the relaxed crystal, in its magnetic order. The force constants come from a coarser k-mesh than usual, on which soft polar vibrations come out too soft."], "by_quantity": ["birefringence: HSEsol, of the electrons alone, at long wavelengths; in size", "refractive index: HSEsol, of the electrons alone, at long wavelengths"], "in_general": "Perturbation theory gives the electronic permittivity and, except in most magnets, the Born charges. Where it can't take the ground state's functional, another stands in. Harmonic vibrations give the ions' part. Against measurements, r²SCAN's electronic permittivity was typically 5% off (HSE06's 2%), at worst 31% high or 66% low, and the top frequency 3%. Across 120 crystals, r²SCAN's static permittivity was typically 4% off below 20, and 21% above. Our DFT code gives the electrons' response and force constants. A repeat uses VASP. Our own scripts take slopes where runs give only forces or Berry phases, impose symmetry and sum rules, find the modes, and apply Gonze and Lee's formulas."}, "caution": "Some of these results are doubtful; see the notes after them.", "values": {"electronic_permittivity": 4.78, "static_permittivity": 9.9, "refractive_index": 2.187, "birefringence": 0.38, "lowest_optical_vibration_at_Γ_in_cm⁻¹": 61, "highest_vibration_at_Γ_without_the_longitudinal_shift_in_cm⁻¹": 430, "highest_vibration_at_Γ_with_the_longitudinal_shift_in_cm⁻¹": 450}, "structure": {"cell": {"a": 6.539, "b": 6.653, "c": 8.575, "beta": 107.15}, "sites": [["K", "2a", 0.237, 0, 0.4364], ["Eu", "2a", 0.2681, 0.9771, 0.9455], ["Ge", "2a", 0.2755, 0.5191, 0.1756], ["S", "2a", 0.0686, 0.5829, 0.9272], ["S", "2a", 0.0751, 0.5257, 0.3375], ["S", "2a", 0.4768, 0.2548, 0.7781], ["S", "2a", 0.4742, 0.2471, 0.2028]], "relaxed_in": "HSEsol", "starting_structure": "a measured one from the Crystallography Open Database"}, "notes_on_the_results": {"notes": ["Our DFT code calculated the response to a field and the vibrations at Γ by perturbation theory in HSEsol, for the relaxed crystal, in its magnetic order. The force constants come from a coarser k-mesh than usual, on which soft polar vibrations come out too soft.", "Electronic permittivity ε∞, with the ions held: 5.05 along b, and from 3.83 to 5.47 in the plane of a and c, with a mean of 4.78. Well below the gap and above the vibrations, the mean gives a refractive index of 2.187, and the birefringence is 0.380.", "Born charges in e, as means over directions, with their range over an element's sites: K +1.39, Eu +3.16, Ge +2.43, S −1.76 to −1.73.", "Static permittivity, with the ions free and the cell held: 11.2 along b, and from 6.98 to 11.6 in the plane of a and c, with a mean of 9.93. Of the 5.15 that the ions add to the mean, 0.58 comes from the vibration at 117 cm⁻¹ (kinetic energy 80% K), 0.50 from that at 142 cm⁻¹ (45% Eu, 30% S and 25% Ge) and 0.49 from that at 61 cm⁻¹ (87% K). The polar vibrations' mean frequency, weighted by what each adds and taken over inverse squares, is 106 cm⁻¹.", "Optical vibrations at Γ, without the longitudinal shift, run from 61 to 430 cm⁻¹, and number 39. The lowest one's kinetic energy is 87% K, and the highest one's 64% S and 35% Ge. With the field that a long polar wave brings, the highest frequency in any direction is 450 cm⁻¹."]}, "run_times": {"this_calculation": ["Our DFT code, HSEsol DFPT Γ-point phonons with their ground state (14 atoms, 12 k-points, spin-polarised): 1.9 h on 32 vCPUs (AMD EPYC).", "Our DFT code, HSEsol single point (14 atoms, 24 k-points, spin-polarised): 7.1 min on 16 vCPUs (AMD EPYC).", "Our DFT code, HSEsol DFPT permittivity and Born charges with their ground state (14 atoms, 24 k-points, spin-polarised): 77 min on 32 vCPUs (AMD EPYC).", "Together these used 103 vCPU-hours."]}}